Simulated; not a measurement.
{"formula": "Ti2PtAu", "space_group": "P4/mmm", "property": "orbital make-up of the electronic states", "method": {"name": "r²SCAN, with Löwdin's projections of the states", "program": "our DFT code", "known_error": "In our tests on 61 crystals, our DFT code and VASP agreed within 0.05 eV on a centre and 1 point on a share nine times in ten, but another choice of orbitals often changes a share by 10 to 60% of itself, and typically moves a centre by 0.1 eV, or by 0.3 for an early metal's d and 0.7 for a metal's p."}, "notes": ["Our DFT code projects the states on free atoms' orbitals, made orthogonal by Löwdin's method, and our own script averages over energy, so counts and shares are approximate.", "A shell's centre is the mean energy of the middle 80% of its filled states, over all its element's atoms, and its marks are the means around their 10% and 90% points. Its count includes its share of the bonds, so a formally empty shell has one too.", "Energies are from the Fermi level, and states are counted down to −12 eV, or −17 for Ti 3d. A shell may have gaps between its marks, so its centre is a mean and needn't be a level. Weight in a distant band can pull a mark far out, and the centre too.", "Densities of states are of both spins, and are converged to about 5%, except beside narrow peaks and in dips. Those at the Fermi level are averaged over about 0.1 eV, so beside a steep edge they take in its tail.", "The rest of the states lies in shells that aren't named, such as most elements' outer s, or in no orbital, as between the atoms. Most metals' empty p shells aren't projected on, so their neighbours' counts and shares take in part of that weight.", "These states are calculated without spin–orbit coupling, which would split Au 5d and Pt 5d.", "The remaining notes are on the crystal's structure and ground state.", "r²SCAN can give a metal moments that are too large, or that the real one lacks, and can choose the wrong order."], "structure": {"cell": {"a": 2.855, "c": 7.901}, "sites": [["Ti", "2g", 0, 0, 0.2406], ["Pt", "1c", 0.5, 0.5, 0], ["Au", "1d", 0.5, 0.5, 0.5]], "relaxed_in": "r²SCAN", "starting_structure": "a calculated one from the Alexandria database"}, "values": {"filled_shells": {"Ti 3d": {"electrons_per_atom": 2.9, "centre_eV": -1.93, "lower_mark_eV": -5.6, "upper_mark_eV": -0.3}, "Pt 5d": {"electrons_per_atom": 8.9, "centre_eV": -4.21, "lower_mark_eV": -5.7, "upper_mark_eV": -2.4}, "Au 5d": {"electrons_per_atom": 9.6, "centre_eV": -5.36, "lower_mark_eV": -6.6, "upper_mark_eV": -3.6}}, "states_at_the_fermi_level_per_eV_per_atom": 0.72, "mean_states_per_eV_per_atom_in_ranges_from_the_fermi_level": {"−1.5 to 0 eV": 0.79, "−0.3 to 0 eV": 0.78, "0 to 0.3 eV": 0.68, "0 to 1.5 eV": 0.99}, "shares_at_the_fermi_level_percent": {"Ti 3d": 69, "Pt 5d": 10, "Au 5d": 5, "the rest": 15}, "states_at_the_fermi_level_per_eV_per_atom_of_its_element": {"Ti 3d": 1.0, "Pt 5d": 0.29, "Au 5d": 0.15}}, "ground_state": {"method": "r²SCAN", "program": "our DFT code", "energy_above_hull_meV_per_atom": 42, "magnetic_order": "antiferromagnetic"}, "notes_on_the_results": {"notes": ["Within 1.5 eV of the Fermi level the density of states, per eV and atom and averaged over about 0.1 eV, is highest (1.63) at +0.85 eV. Within 1.5 eV of the Fermi level it is lowest (0.62) at the lower end of that range."]}, "run_times": {"this_property": ["Our DFT code, r²SCAN single point with density of states (4 atoms, 720 k-points, 4,761-point k-mesh for the density of states, spin-polarised): 95 s on 4 vCPUs (AMD EPYC)."]}}